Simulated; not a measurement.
{"formula": "HgCdGeO4", "space_group": "Cmcm", "property": "orbital make-up of the electronic states", "method": {"name": "r²SCAN, with Löwdin's projections of the states", "program": "our DFT code", "known_error": "In our tests on 61 crystals, our DFT code and VASP agreed within 0.05 eV on a centre and 1 point on a share nine times in ten, but another choice of orbitals often changes a share by 10 to 60% of itself, and typically moves a centre by 0.1 eV, or by 0.3 for an early metal's d and 0.7 for a metal's p."}, "notes": ["Our DFT code projects the states on free atoms' orbitals, made orthogonal by Löwdin's method, and our own script averages over energy, so counts and shares are approximate.", "A shell's centre is the mean energy of the middle 80% of its filled states, over all its element's atoms, and its marks are the means around their 10% and 90% points. Its count includes its share of the bonds, so a formally empty shell has one too.", "What a shell has below the lowest energy that is counted, as in the 2s bands of N, O and F, is left out, so its count can be short.", "In our tests against measurement (in arXiv:1505.05245 and arXiv:2007.11150), r²SCAN put the d states of Zn and Cd 1.6 to 3.2 eV too high.", "The shares of the highest filled and the lowest empty state are means over any states that are degenerate with them. Those within 0.3 eV can differ, since a flatter band nearby can outweigh that state.", "These states are calculated without spin–orbit coupling, which would split Hg 5d.", "The remaining notes are on the crystal's structure and ground state.", "The gap of an oxide of Zn, Cd, In or tetravalent Sn in r²SCAN is often half the real one."], "caution": "Some of these results are doubtful; see the notes after them.", "values": {"filled_shells": {"Hg 5d": {"electrons_per_atom": 9.8, "centre_eV": -5.05, "lower_mark_eV": -6.2, "upper_mark_eV": -2.6}, "Cd 4d": {"electrons_per_atom": 9.9, "centre_eV": -6.11, "lower_mark_eV": -6.7, "upper_mark_eV": -4.2}, "Ge 4s": {"electrons_per_atom": 0.5, "centre_eV": -7.0, "lower_mark_eV": -7.9, "upper_mark_eV": -4.0}, "Ge 4p": {"electrons_per_atom": 1.0, "centre_eV": -3.96, "lower_mark_eV": -6.4, "upper_mark_eV": -1.9}, "O 2p": {"electrons_per_atom": 5.1, "centre_eV": -2.38, "lower_mark_eV": -6.2, "upper_mark_eV": -0.5}}, "shares_within_0.3_eV_of_the_valence_band_top_percent": {"O 2p": 84, "Hg 5d": 8, "Cd 4d": 5, "the rest": 3}, "shares_within_0.3_eV_of_the_conduction_band_bottom_percent": {"O 2p": 18, "Ge 4s": 8, "Hg 5d": 7, "the rest": 66}, "shares_of_the_highest_filled_state_percent": {"O 2p": 91, "Cd 4d": 6, "Hg 5d": 2, "the rest": 1}, "shares_of_the_lowest_empty_state_percent": {"O 2p": 14, "Ge 4s": 9, "Hg 5d": 8, "the rest": 69}}, "structure": {"cell": {"a": 5.908, "b": 9.541, "c": 6.749}, "sites": [["Hg", "4c", 0, 0.3049, 0.25], ["Cd", "4a", 0, 0, 0], ["Ge", "4c", 0, 0.64, 0.25], ["O", "8f", 0, 0.2436, 0.548], ["O", "8g", 0.2386, 0.5288, 0.25]], "relaxed_in": "r²SCAN", "starting_structure": "a calculated one from the Alexandria database"}, "ground_state": {"method": "r²SCAN", "program": "our DFT code", "energy_above_hull_meV_per_atom": 13, "magnetic_order": "none"}, "notes_on_the_results": {"notes": ["Energies are from the valence-band top, and states are counted down to −12 eV, or −17 for Hg 5d, Cd 4d and Ge 4s. A shell may have gaps between its marks, so its centre is a mean and needn't be a level. Weight in a distant band can pull a mark far out, and the centre too.", "The rest of the states lies in shells that aren't named, such as most elements' outer s, or in no orbital, as between the atoms. At the conduction-band bottom it is so large that the named shells are a poor description. Most metals' empty p shells aren't projected on, so their neighbours' counts and shares take in part of that weight."]}, "run_times": {"this_property": ["Our DFT code, r²SCAN single point with density of states (14 atoms, 100 k-points, 1,089-point k-mesh for the density of states): 25 s on 16 vCPUs (Intel Xeon)."]}}